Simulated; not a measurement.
{"formula": "CuAlO2", "space_group": "P6_3/mmc", "property": "point defect", "of": {"defect": "O vacancy"}, "method": {"name": "r²SCAN supercell at one k-point, searched from several starting structures in PBEsol, corrected for its size, and set against HSE06's band edges", "program": "VASP 6.6.1, with our DFT code for the band edges and the permittivity, and pydefect 0.10.1 for the correction", "known_error": "Seven anion vacancies' levels were 0.6 eV from measured ones on average; formation energies were 0.5 eV off for Schottky and Frenkel pairs, nearly all in halides, and a like calculation of neutral oxygen vacancies was 0.8 eV off."}, "notes": ["Charges from +2 to 0 were calculated, in a supercell of 96 atoms whose images lie 9.9 Å apart. There, at one mean-value k-point, away from Γ, VASP relaxed seven defect structures with PBEsol, and then, with r²SCAN, the best at each charge that the defect held. A relaxation stops, often at its first step in the second functional, once it is predicted to gain under 4 meV more in the first or 8 meV in the second, and that gain is counted. One that runs out of steps may have up to 50 meV left. The size correction (after Kumagai and Oba) uses a static permittivity of 6.7 to 10.2 by axis.", "O₂ is taken as no richer than at 1000 K and 1 bar, and all else is at 0 K.", "The remaining notes are on the crystal's structure and ground state.", "r²SCAN puts Cu's and Ag's filled d levels too high, so such a compound's gap is typically 0.8 to 1.5 eV too narrow, and can close."], "caution": "Some of these results are doubtful; see the notes after them.", "structure": {"cell": {"a": 2.845, "c": 11.295}, "sites": [["Cu", "2c", "1/3", "2/3", 0.25], ["Al", "2a", 0, 0, 0], ["O", "4f", "1/3", "2/3", 0.0853]], "relaxed_in": "r²SCAN", "starting_structure": "a measured one from the Crystallography Open Database"}, "values": {"host_band_gap_eV": 3.49, "stable_charges": [2, 1, 0], "further_charges_may_be_stable": true, "transition_levels": [{"charges": "+2/+1", "above_valence_band_eV": 0.53, "below_conduction_band_eV": 2.97}, {"charges": "+1/0", "above_valence_band_eV": 1.1, "below_conduction_band_eV": 2.4}], "formation_energy_with_fermi_level_at_valence_band_top_eV": {"+2": 2.72, "+1": 3.25, "0": 4.34}, "formation_energy_with_fermi_level_in_mid_gap_eV": 4.34, "growth_for_these_energies": {"favours_the_defect": "most", "chemical_potentials_from_elements_at_0_K_eV": {"O": -1.76}, "in_equilibrium_with": ["elemental Cu", "solid Al₂O₃ from the Materials Project"]}, "opposite_growth": {"chemical_potentials_from_elements_at_0_K_eV": {"O": -1.33}, "in_equilibrium_with": ["solid Al₂O₃ from the Materials Project", "solid CuO from the Materials Project"], "adds_to_formation_energy_eV": 0.43}, "unpaired_electrons": {"+2": 0, "+1": 1, "0": 0}, "capture_of_a_carrier": {"charge_before": 1, "captures": "electron", "zero_phonon_line_eV": 2.4, "relaxation_energy_eV": 0.57, "mean_phonon_energy_meV": 56, "huang_rhys_factor": 10.2, "classical_barrier_to_nonradiative_capture_eV": 1.47, "emission_peak_if_radiative_eV": 1.83, "emission_width_at_300_K_eV": 0.47}}, "ground_state": {"method": "r²SCAN", "program": "our DFT code", "energy_above_hull_meV_per_atom": 0, "magnetic_order": "none"}, "notes_on_the_results": {"notes": ["Aligned by the mean electrostatic potential, HSE06's valence-band top lies 0.86 eV below r²SCAN's, and its conduction-band bottom 0.35 eV above r²SCAN's, whose gap is 2.28 eV with the supercell's settings. Unless it is said below, a deep level stays put while those edges move, so its depth changes by that edge's shift.", "At a charge of +2, its nearest Cu (at first 1.86 Å away) moves by under 0.05 Å on average, and its 3 nearest Al (at first 1.90 Å away) move about 0.2 Å outwards. At a charge of +1, with one unpaired electron and 54% of the atoms' spin on seven Cu, its nearest Cu (at first 1.86 Å away) moves about 0.15 Å inwards, and its 3 nearest Al (at first 1.90 Å away) move about 0.1 Å outwards. At a charge of 0, its nearest Cu (at first 1.86 Å away) moves about 0.35 Å inwards, and its 3 nearest Al (at first 1.90 Å away) move by under 0.05 Å on average.", "At a charge of +1 the defect can capture an electron from the conduction-band bottom, which frees 2.40 eV. The atoms then move, by 2.5 amu^½ Å in mass-weighted distance, and give 0.57 eV to phonons, so the emission peaks at 1.83 eV. Of that relaxation, 0.14 eV is the correction for the cell's size, mostly for the ions' polarisation beyond it. The motion and its forces are only those within the cell. By the forces that set off that motion, the phonons' mean energy is 56 meV, and so the Huang–Rhys factor is 10. That makes the band 0.42 eV wide at half its height in the cold, and 0.47 eV at 300 K. The two states' parabolas cross 1.5 eV up, which is the classical barrier to capture without light. Any error in HSE06's gap passes into these energies. Stiff modes rule the phonons' mean energy, so the Huang–Rhys factor is a lower bound. In our tests in GaN, this method's emission peaks were 0.15 to 0.9 eV too low.", "No run was made at a negative charge, since the search stops where PBEsol shows no level of the defect's own for more electrons, so such a state isn't ruled out.", "The level (+2/+1) lies inside r²SCAN's own valence band, and would leave the gap if it moved with that edge to HSE06's. HSE06 often makes so wide a gap too narrow, by a few tenths of an eV or, in the widest, by over 2 eV, so levels may lie further from one edge or both than is given, and one just inside the true gap may be missed. The edges' error also passes into the formation energies of charged states, and of those with a shallow or localised carrier."]}, "run_times": {"this_property": ["Our DFT code, r²SCAN single point (8 atoms, 128 k-points): 3 s on 4 vCPUs (AMD EPYC 9R45).", "Our DFT code, HSE06 single point with band energies (8 atoms, 128 k-points, bands at 4 k-points): 19 s on 16 vCPUs (Intel Xeon).", "Our DFT code, r²SCAN single point with band energies (8 atoms, 300 k-points, bands at 4 k-points): 5 s on 4 vCPUs (Intel Xeon 6975P-C).", "Our DFT code, r²SCAN DFPT Γ-point phonons, permittivity and Born charges with their ground state (8 atoms, 300 k-points, further k-points of its own for the field's response): 28 s on 4 vCPUs (AMD EPYC 9R45).", "pydefect, finite-size charge corrections, 7 runs: 2 to 3 s each on 4 vCPUs, summing to 15 s.", "Its runs, timed or not, include those on the perfect crystal, and any on an element, but not those behind its hull of competing phases."]}}